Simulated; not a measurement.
{"property": "how strain changes a hop's barrier", "host": "θ-Al2O3", "formula": "Al2O3", "defect": "an interstitial Ga", "symbol": "Ga_i", "method": "Plane-wave PAW DFT, in a supercell of 190 sites with one k-point away from Γ, Gaussian smearing of 0.01 eV and no symmetry, at 0 K and without vibrations, dispersion or spin–orbit coupling. The starts are the lowest form and the highest saddle of the lowest path for long-range travel that a search with elastic bands had found in r²SCAN, without strain and with an older build. r²SCAN relaxed the atoms to 0.005 eV/Å without strain, and to 0.01 at each strain of the series. The saddle, to twice those forces, came from a minimum-mode search that tested its curvature and order once but not its ends, and was mostly followed by relaxations across that mode and our own Newton steps along it. HSE06 and PBEsol each moved the atoms again, without strain. Each method has its own lattice and elastic constants, and its cutoff's middle is 570 eV in r²SCAN, 510 eV in HSE06 and 510 eV in PBEsol. Each relaxed cell was searched for lower electronic states. A strained one starts from the unstrained structure and magnetic order, so another form may come lower under strain. Dipoles come from the stress less the perfect supercell's, averaged over the defect's own symmetry. Charged formation energies have Kumagai and Oba's correction, with r²SCAN's static permittivity and its slope in the strain. Their dipoles take the band edge's own slope, in place of the program's estimated offset. A barrier is a plain difference of energies.", "known_error": "This kind missed its check against measurements. The main methods missed five measured migration volumes, all small, by 93% of their mean size on average. Only one was in a host with a gap, germanium, where r²SCAN has the right sign but over twice the size. No saddle's anisotropy was checked. A migration volume can depend on the supercell's size, mostly in oxides and Ge. In r²SCAN a larger supercell changed 13 of 77 migration volumes by over 10% and 0.5 Å³, with a median of 19% among those. Ten of them were among the 32 in oxides, and two among the five in Ge.", "definitions": "Strain and stress are positive in tension. The conventional cell's a lies along x and its b in the plane of x and y, and tensors are listed as xx, yy, zz, yz, xz and xy. The elastic dipole is minus the formation energy's slope in the strain, with the atoms' chemical potentials fixed. The relaxation volume is that energy's slope in the pressure, where 1 Å³ is 6.24 meV/GPa. It's the crystal's change of volume at a fixed number of sites. An atom's listed neighbours are only its nearest, and may leave out bonds that are over about a tenth longer. A charged defect's values depend on where its electrons go, and have the Fermi level tied to the valence band's top unless they name the conduction band. Where a strain splits either edge, dipoles and slopes take its mean. The barrier is the saddle's energy over the lowest form's, which needn't lie beside it, and leaves out the defect's formation. The migration dipole is the saddle's less the mean over the lowest form's orientations, and a positive migration volume means that pressure raises the barrier. Under biaxial strain the crystal is a film on the named plane with a free face, and under uniaxial stress a bar along the named direction with free sides, both by linear elasticity.", "notes": ["In its lowest form the added Ga has taken a site of Al, and the lattice nearby has made room for the Al that it ousted.", "Another form lay within 0.15 eV of the lowest, and could fall below it under strain.", "This charge needn't be the stable one at a given Fermi level.", "Without strain, one such path runs only along one line, or any equivalent one, and the search found none as low that spreads further.", "At a biaxial strain of -2% in r²SCAN, the lowest form may have changed its form, as an atom moved 0.73 Å and its energy is 17 meV lower than the stresses account for.", "At a biaxial strain of -2% in r²SCAN, the saddle may have changed its form, as an atom moved 0.48 Å and its energy is 33 meV lower than the stresses account for."], "host_crystal": {"space_group": "C2/m", "a_b_c_Å": {"r²SCAN": [11.809, 2.91, 5.621], "HSE06": [11.802, 2.908, 5.615], "PBEsol": [11.814, 2.919, 5.635]}, "β_in_r²SCAN_degrees": 104.1, "volume_per_atom_Å3": {"r²SCAN": 9.37, "HSE06": 9.35, "PBEsol": 9.42}, "bulk_modulus_GPa": {"r²SCAN": 203, "HSE06": 203, "PBEsol": 190}, "elastic_constants_in_r²SCAN_GPa": {"C11": 298, "C12": 123, "C13": 147, "C15": -30, "C22": 428, "C23": 71, "C25": 16, "C33": 444, "C35": 17, "C44": 83, "C46": 23, "C55": 113, "C66": 133}, "band_gap_eV": {"r²SCAN": 5.57, "HSE06": 6.6, "PBEsol": 4.55}, "gap_under_pressure_meV_per_GPa": {"r²SCAN": 44.9, "HSE06": 45.4, "PBEsol": 44.9}}, "lowest_form": {"charge": 3, "net_spin_μB": 0, "structure_in_r²SCAN": {"point_group_within_0.1_Å": "1", "in_words": "One Ga has 4 O at 1.78 to 1.90 Å, and lies on a site of Al, which in the perfect crystal has 4 neighbours at a mean 1.76 Å. One Al lies between the sites, with 4 O at 1.75 to 1.84 Å and 1 Al at 2.42 Å. One Al lies between the sites, with 4 O at 1.73 to 1.79 Å and 1 Al at 2.40 Å. A site of Al, which in the perfect crystal has 4 neighbours at a mean 1.76 Å, is empty, with 3 O at 1.73 to 1.77 Å and 1 O at 1.97 Å from its middle. The host's other largest moves are Al by 0.52 Å.", "nearest_atoms_Å": ["Ga -2.38 1.09 -1.45", "Al 2.08 -0.35 0.14", "Al -0.62 -0.38 0.45", "O -0.56 -0.37 2.17", "O 0.55 -0.35 -0.82", "O 1.90 -1.78 1.13", "O 1.91 1.08 1.13", "O -3.28 2.62 -1.65", "O -1.79 -1.72 0.28", "O -1.80 0.96 0.36", "O -3.32 -0.44 -1.66", "O 3.91 -0.36 0.33", "O -0.97 1.07 -2.64", "Al -2.55 -0.35 1.87", "Al 3.89 -0.36 -1.47"]}, "Bader_charges_and_volumes_in_r²SCAN": "Ga +1.96 e and 8.1 Å³; Al +2.58 e and 3.0 Å³; Al +2.56 e and 3.4 Å³; the perfect host's Al +2.59 e and 3.3 Å³; the perfect host's O -1.73 e and 13.4 Å³", "elastic_dipole_eV": {"r²SCAN": [22.7, 9.8, 23.9, 0.4, -1.2, 0.0], "HSE06": [22.8, 9.8, 23.9, 0.4, -0.8, 0.0], "PBEsol": [19.3, 8.0, 24.2, 0.4, -1.1, 0.0]}, "relaxation_volume_Å3": {"r²SCAN": 15.0, "HSE06": 15.0, "PBEsol": 14.3}, "relaxation_volume_with_the_Fermi_level_at_the_conduction_band_Å3": {"r²SCAN": 36.5, "HSE06": 36.9, "PBEsol": 35.9}}, "saddle": {"charge": 3, "net_spin_μB": 0, "structure_in_r²SCAN": {"point_group_within_0.1_Å": "1", "in_words": "One Ga lies between the sites, with 5 O at 1.84 to 1.98 Å and 2 Al at 2.55 to 2.63 Å. One Al lies between the sites, with 5 O at 1.72 to 1.99 Å and 1 Al at 2.42 Å. A site of Al, which in the perfect crystal has 4 neighbours at a mean 1.76 Å, is empty, with 2 O at 1.60 to 1.71 Å and 2 O at 1.86 to 1.93 Å from its middle. The host's other largest moves are Al by 0.74 Å, O by 0.37 Å and Al by 0.34 Å.", "nearest_atoms_Å": ["Al -1.11 0.51 0.49", "Ga 1.07 -0.80 -0.19", "O -0.88 -0.99 -0.53", "O 0.42 0.23 1.36", "O -0.99 1.81 -0.62", "O 1.48 0.31 -1.59", "O -2.94 0.30 0.22", "O 2.85 -1.08 0.29", "O 1.28 -2.39 -1.36", "O -1.73 1.60 2.03", "Al -2.97 0.27 2.02", "Al -0.65 -2.69 -0.06", "O -2.69 -2.60 0.18"]}, "Bader_charges_and_volumes_in_r²SCAN": "Ga +1.98 e and 6.9 Å³; Al +2.58 e and 3.0 Å³", "elastic_dipole_eV": {"r²SCAN": [20.3, 13.9, 19.5, -1.0, -0.1, 2.5], "HSE06": [20.3, 13.9, 19.4, -0.8, 0.2, 2.6], "PBEsol": [17.6, 12.0, 19.8, -0.7, 0.1, 2.3]}, "relaxation_volume_Å3": {"r²SCAN": 14.3, "HSE06": 14.3, "PBEsol": 13.9}, "relaxation_volume_with_the_Fermi_level_at_the_conduction_band_Å3": {"r²SCAN": 35.9, "HSE06": 36.1, "PBEsol": 35.4}}, "hop": {"largest_moves_between_its_ends": "Al by (-0.9, -0.1, 0.7) Å", "barrier_eV": {"r²SCAN": 0.68, "HSE06": 0.66, "PBEsol": 0.59}, "migration_dipole_eV": {"r²SCAN": [-2.3, 4.1, -4.3, -1.0, 1.1, 2.5], "HSE06": [-2.4, 4.2, -4.4, -0.8, 1.1, 2.6], "PBEsol": [-1.7, 4.1, -4.3, -0.7, 1.3, 2.3]}, "migration_volume_Å3": {"r²SCAN": -0.6, "HSE06": -0.7, "PBEsol": -0.4}, "slopes_of_the_barrier": {"meV_per_%_of_biaxial_strain": {"(0 0 1)": {"r²SCAN": -42, "HSE06": -42, "PBEsol": -51}}, "meV_per_%_of_strain_under_uniaxial_stress": {"[1 0 0]": {"r²SCAN": 16, "HSE06": 17, "PBEsol": 7}}}, "classical_rates_with_an_assumed_prefactor_of_1e13_per_s": {"at_400_°C": {"log10_of_hops_per_s": {"r²SCAN": 7.9, "HSE06": 8.1, "PBEsol": 8.6}, "factor_at_1_GPa_of_pressure": {"r²SCAN": 1.1, "HSE06": 1.1, "PBEsol": 1.0}, "range_of_the_methods_in_decades": 0.7}}}, "agreement_of_the_methods": "Each of the defect's volumes and slopes has 3 methods. Of the 7 that aren't close to zero, they agree on every sign, and their range is a median 5% of the largest size.", "series_in_r²SCAN": {"hydrostatic_pressure": {"volume_change_%": [-1.5, 0.0, 1.5], "pressure_GPa": [3.14, 0.0, -2.97], "lowest_form": {"mean_distance_from_Ga_to_its_4_nearest_O_Å": [1.829, 1.835, 1.841]}, "saddle": {"mean_distance_from_Ga_to_its_5_nearest_O_Å": [1.925, 1.93, 1.934]}, "barrier_eV": [0.664, 0.677, 0.689]}, "biaxial_strain_on_(0 0 1)": {"strain_%": [-2.0, -1.0, 0.0, 1.0, 2.0], "stress_GPa": [-8.51, -4.3, 0.0, 4.27, 8.45], "volume_change_per_unit_strain": 1.5, "lowest_form": {"mean_distance_from_Ga_to_its_4_nearest_O_Å": [1.835, 1.83, 1.835, 1.841, 1.847]}, "saddle": {"mean_distance_from_Ga_to_its_5_nearest_O_Å": [1.922, 1.925, 1.93, 1.936, 1.942]}, "barrier_eV": [0.87, 0.724, 0.677, 0.643, 0.622]}, "uniaxial_stress_along_[1 0 0]": {"strain_%": [-1.0, 0.0, 1.0], "stress_GPa": [-2.09, 0.0, 2.14], "volume_change_per_unit_strain": 0.45, "lowest_form": {"mean_distance_from_Ga_to_its_4_nearest_O_Å": [1.833, 1.835, 1.837]}, "saddle": {"mean_distance_from_Ga_to_its_5_nearest_O_Å": [1.926, 1.93, 1.934]}, "barrier_eV": [0.665, 0.677, 0.697]}}, "run_times": ["r²SCAN relaxation and search for lower states of the perfect supercell, in the DFT code (190 atoms): 121 s on 8 vCPUs (AMD EPYC).", "r²SCAN relaxation and search for lower states, in the DFT code, 2 runs (191 atoms): 136 to 397 s each on 8 vCPUs (Intel Xeon).", "r²SCAN relaxations and searches for lower states under strain of the perfect supercell, in the DFT code, 3 runs (190 atoms): 175 to 450 s each on 8 vCPUs (AMD EPYC).", "r²SCAN relaxations and searches for lower states under strain, in the DFT code (191 atoms): 1,005 s on 8 vCPUs (Intel Xeon).", "r²SCAN saddle search and search for lower states, in the DFT code (191 atoms): 1,031 s on 8 vCPUs (Intel Xeon).", "r²SCAN saddle searches and searches for lower states under strain, in the DFT code (191 atoms): 1,843 s on 8 vCPUs (AMD EPYC 9755).", "HSE06 relaxation and search for lower states of the perfect supercell, in the DFT code (190 atoms): 25 s on one H200.", "HSE06 relaxation and search for lower states, in the DFT code (191 atoms): 24 s on one H100.", "HSE06 saddle search and search for lower states, in the DFT code (191 atoms): 29 s on one H100.", "PBEsol relaxation and search for lower states of the perfect supercell, in the DFT code (190 atoms): 55 s on 8 vCPUs (AMD EPYC).", "PBEsol relaxation and search for lower states, in the DFT code (191 atoms): 102 s on 8 vCPUs (AMD EPYC 9755).", "PBEsol saddle search and search for lower states, in the DFT code (191 atoms): 101 s on 8 vCPUs (AMD EPYC 9755)."]}